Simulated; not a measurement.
{"reaction": "AsH2(hmds) → AsH2 + hmds", "what": "Loss of hmds from (bis(trimethylsilyl)amino)arsine as a radical, in the gas", "ligands": {"hmds": "bis(trimethylsilyl)amido"}, "about": "Each species is calculated as one uncharged molecule in vacuum, in its lowest form found, whatever its form in a real solid, liquid or vapour. Molecules are chosen to fill series, and some have never been made.", "series": ["Loss of hmds from MH2(hmds) as a radical, in the gas", "Loss of X from AsH2X as a radical, in the gas", "Loss of hmds from As(hmds)Z2 as a radical, in the gas"], "method": {"program": "The DFT code, in Gaussian basis sets, with all electrons and scalar relativity (X2C).", "structures": "Shapes, conformers and spins were searched with the learned potential OrbMol-v2. The lowest few of each spin were then relaxed in PBE0-D3(BJ), which also gave the harmonic vibrations. That used x2c-TZVPPall on C and H, and the energies' basis on other atoms.", "energies": "Single points on those structures, each with a search for lower electronic states, in x2c-TZVPPall (quadruple zeta from K on) with added diffuse functions, and with no counterpoise correction. Open shells are unrestricted, and so is a singlet where that lowers it. Each species has the spin that is lowest in ωB97M-V, which is the main method. ωB97M(2) is a double hybrid.", "CCSD(T)": "On restricted Hartree–Fock orbitals, in x2c-TZVPPall, plus MP2's change on going to x2c-QZVPPall with added diffuse functions. Hf to Hg instead have cc-pwCVTZ-PP and cc-pwCVQZ-PP, with core potentials. The valence is correlated, with any shells just under it, and the rest is frozen. It isn't extrapolated to a complete basis.", "thermal_terms": "An ideal gas at 1 bar, of rigid rotors with PBE0-D3(BJ)'s unscaled harmonic vibrations. The entropy of modes under about 100 cm⁻¹ is damped by Grimme's formula. Only one conformer counts, so entropies and free energies of floppy molecules are rough. All the methods share these terms, and the spin–orbit shift.", "charges_and_bond_orders": "Intrinsic charges and spin populations come from the DFT code's own form of intrinsic atomic orbitals, and bond orders are Wiberg–Mayer indices in similar orbitals.", "spin_orbit_coupling": "Only degenerate radicals' first-order lowering is counted, from their PBE0 orbitals, or for a free atom from the DFT code's built-in PBE atom."}, "check_against_measurements": "This reaction counts as unchecked, as the check had too few cases like it. On 36 measured main-group bond enthalpies (nearly all to H, halogens or alkyls, and none of them to Ga or In), ωB97M-V is off by a mean of 10 kJ/mol (3.1%), and passes the marks that were set beforehand.", "check_of_the_search": "Of 139 random reactions that were searched again, with 2.5 times the effort and other random starts, 0 of 263 species and 2 of 32 saddles came out over 4 kJ/mol lower. The largest fall in a barrier was 41 kJ/mol (13%). The reaction enthalpies moved by a mean of 0.1 kJ/mol (0.04%). That leaves out 1 whose repeat hadn't ended.", "products_less_reactants": {"enthalpy_at_298_K_kJ_per_mol": {"ωB97M-V": 285.1, "PBE0-D3(BJ)": 279.0, "r²SCAN-D4": 259.6, "ωB97M(2)": 296.3, "CCSD(T)": 290.1}, "agreement": "The 5 values agree on its sign. They span 37 kJ/mol, or 13% of ωB97M-V's.", "its_parts_kJ_per_mol": {"ωB97M-V electronic energy": 298.4, "spin–orbit shift": 0.0, "PBE0-D3(BJ) zero-point energy": -19.0, "heating to 298 K": 5.7}, "PBE0-D3(BJ)_entropy_at_298_K_J_per_mol_K": 194, "ωB97M-V_Gibbs_energy_at_1_bar_kJ_per_mol": {"298 K": 227, "500 K": 189, "700 K": 151}, "D3(BJ)_dispersion's_part_of_PBE0's_value_kJ_per_mol": 22.6}, "the_broken_bond_in_PBE0-D3(BJ)": {"ligand": "hmds", "distances_Å": {"As–N": 1.86}, "bond_order": 0.92, "relaxed_force_constant_N_per_m": 302, "ligand's_intrinsic_charge_e": -0.29, "ligand's_Bader_charge_e": -0.48, "electronic_energy_to_part_the_unrelaxed_fragments_kJ_per_mol": 301, "their_relaxation_afterwards_kJ_per_mol": {"the rest": 0, "the ligand": -10}}, "ceilings_on_the_rate": {"method": "A rough ceiling, as no path was searched: the equilibrium constant, times the rate at which the two products would rejoin if every collision of hard spheres 5 Å across did so, and at most kT/h. A barrier to rejoining, a change of spin or the need to line up makes the real rate lower, perhaps by powers of ten. It's the forward rate alone, in the high-pressure limit, so a small molecule at a reactor's pressure can be far slower, and a surface far faster. The rates aren't checked against measurements, and an error of 10 kJ/mol changes one 8-fold at 300 °C. The methods share their entropies, whose error can be tenfold too, and isn't in the spread.", "200 °C": {"log10_of_the_rate_per_s": {"ωB97M-V": -11.7, "PBE0-D3(BJ)": -11.0, "r²SCAN-D4": -8.9, "ωB97M(2)": -12.9, "CCSD(T)": -12.2}, "spread_across_methods_in_powers_of_ten": 4.1, "in_ωB97M-V": {"set_by": "the products' parting", "ΔH_kJ_per_mol": 285, "log10_of_the_prefactor_of_exp(−ΔH/RT)_per_s": 19.8}}, "300 °C": {"log10_of_the_rate_per_s": {"ωB97M-V": -6.3, "PBE0-D3(BJ)": -5.7, "r²SCAN-D4": -3.9, "ωB97M(2)": -7.3, "CCSD(T)": -6.7}, "spread_across_methods_in_powers_of_ten": 3.3, "in_ωB97M-V": {"set_by": "the products' parting", "ΔH_kJ_per_mol": 284, "log10_of_the_prefactor_of_exp(−ΔH/RT)_per_s": 19.6}}, "400 °C": {"log10_of_the_rate_per_s": {"ωB97M-V": -2.5, "PBE0-D3(BJ)": -2.0, "r²SCAN-D4": -0.5, "ωB97M(2)": -3.3, "CCSD(T)": -2.9}, "spread_across_methods_in_powers_of_ten": 2.8, "in_ωB97M-V": {"set_by": "the products' parting", "ΔH_kJ_per_mol": 283, "log10_of_the_prefactor_of_exp(−ΔH/RT)_per_s": 19.5}}}, "species": [{"species": "AsH2(hmds)", "name": "(bis(trimethylsilyl)amino)arsine", "formula": "C6H20AsNSi2", "spin": "singlet", "starts_relaxed": {"by the learned potential": 32, "by DFT, until clearly higher": 2}, "in_PBE0-D3(BJ)": {"bonds_to_the_centre": [{"ligand": "H", "count": 2, "distances_Å": {"As–H": 1.527}, "bond_order": 0.95, "relaxed_force_constant_N_per_m": 263, "ligand's_intrinsic_charge_e": -0.04}, {"ligand": "hmds", "count": 1, "distances_Å": {"As–N": 1.86}, "bond_order": 0.92, "relaxed_force_constant_N_per_m": 302, "ligand's_intrinsic_charge_e": -0.29}], "angles_degrees": {"H–As–H": [91], "H–As–N": [98]}, "centre's_charge_e": {"intrinsic": 0.39, "Bader": 1.07}, "dipole_moment_D": 0.34, "highest_filled_level_eV": -6.85, "orbital_gap_eV": 6.48, "zero_point_energy_kJ_per_mol": 643.6, "entropy_at_298_K_J_per_mol_K": 561, "strongest_harmonic_infrared_bands_[cm⁻¹,km/mol]": [[846, 151], [858, 153], [902, 417], [994, 394], [1272, 162]], "atoms_Å": "As 0.000 0.000 0.000; H -0.678 0.575 -1.242; H 0.988 1.168 0.019; C -1.004 -2.176 2.205; Si -1.754 -0.485 2.485; C -1.250 0.083 4.200; C -3.615 -0.674 2.407; N -1.187 0.646 1.277; Si -1.428 2.377 1.369; C -1.576 3.127 -0.339; C -3.015 2.782 2.280; C 0.007 3.173 2.271; H 0.086 -2.169 2.271; H -1.275 -2.600 1.236; H -1.382 -2.849 2.980; H -1.607 -0.624 4.953; H -1.650 1.065 4.455; H -0.162 0.136 4.279; H -3.944 -1.445 3.109; H -3.926 -0.979 1.405; H -4.140 0.248 2.655; H -2.337 2.616 -0.932; H -0.639 3.102 -0.896; H -1.876 4.174 -0.239; H -3.100 3.869 2.358; H -3.056 2.378 3.292; H -3.888 2.420 1.732; H 0.959 2.940 1.788; H 0.061 2.821 3.304; H -0.097 4.261 2.290"}}, {"species": "AsH2", "name": "arsenic dihydride", "formula": "H2As", "spin": "doublet", "⟨S²⟩_in_ωB97M-V": 0.753, "starts_relaxed": {"by the learned potential": 8, "by DFT, until clearly higher": 3}, "in_PBE0-D3(BJ)": {"bonds_to_the_centre": [{"ligand": "H", "count": 2, "distances_Å": {"As–H": 1.523}, "bond_order": 1.0, "relaxed_force_constant_N_per_m": 280, "ligand's_intrinsic_charge_e": -0.01}], "angles_degrees": {"H–As–H": [91]}, "centre's_charge_e": {"intrinsic": 0.02, "Bader": 0.55}, "centre's_intrinsic_spin_population": 1.05, "dipole_moment_D": 0.19, "highest_filled_level_eV": -6.86, "orbital_gap_eV": 3.76, "zero_point_energy_kJ_per_mol": 32.2, "entropy_at_298_K_J_per_mol_K": 225, "strongest_harmonic_infrared_bands_[cm⁻¹,km/mol]": [[1001, 18], [2181, 99], [2194, 110]], "atoms_Å": "As 0.000 0.000 0.000; H -0.343 -0.314 1.450; H 1.233 -0.890 0.081"}}, {"species": "hmds", "name": "bis(trimethylsilyl)aminyl radical", "formula": "C6H18NSi2", "smiles": "C[Si](C)(C)[N][Si](C)(C)C", "spin": "doublet", "⟨S²⟩_in_ωB97M-V": 0.754}], "run_times": ["search over shapes, conformers and spins, with the learned potential OrbMol-v2, 3 runs (3 to 30 atoms): 10 to 99 s each on 4 vCPUs (AMD EPYC, Intel Xeon).", "PBE0-D3(BJ) relaxations and vibrations, in the DFT code (30 atoms): 314 s on 16 vCPUs (Intel Xeon).", "single points in four functionals, with PBE0's charges and bond orders, in the DFT code (30 atoms): 165 s on 16 vCPUs (AMD EPYC).", "PBE0-D3(BJ) relaxations and vibrations, in the DFT code (3 atoms): 29 s on 4 vCPUs (AMD EPYC).", "single points in four functionals, with PBE0's charges and bond orders, in the DFT code (3 atoms): 12 s on 4 vCPUs (AMD EPYC).", "PBE0-D3(BJ) relaxations and vibrations, in the DFT code (27 atoms): 251 s on 8 vCPUs (AMD EPYC).", "single points in four functionals, with PBE0's charges and bond orders, in the DFT code (27 atoms): 218 s on 8 vCPUs (AMD EPYC).", "CCSD(T) in a triple-zeta basis, and MP2 in a quadruple-zeta one, in the DFT code, 2 runs (27 to 30 atoms): 40 to 80 s each on one H200.", "CCSD(T) in a triple-zeta basis, and MP2 in a quadruple-zeta one, in the DFT code (3 atoms): 5 s on 4 vCPUs (AMD EPYC).", "PBE0-D3(BJ) single points of the two unrelaxed fragments, in the DFT code (27 atoms): 22 s on 8 vCPUs (AMD EPYC)."]}